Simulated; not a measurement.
{"material": "amorphous SiO₂/largely crystalline HfO₂ with an oxide layer of 75% Al and 25% P", "family": "dipole layers between amorphous silica and largely crystalline hafnia", "design": {"dopant": "Al", "codopant": "P", "share": 25}, "added_cations_1e14_per_cm2": {"Al": 5.44, "P": 1.81}, "method": "Learned potentials made this structure. NEP89 quenched the two films, and PET-MAD relaxed them, and then, with every mass set to 25 u, melted the middle of the stack at 5000 K, held it at 3200 K for 4.5 ps, cooled it to 1400 K in 9 ps and then to 100 K, and relaxed it. r²SCAN at 500 eV (PAW, Γ point, dipole correction) then relaxed it for up to 12 steps, towards 0.12 eV/Å. Atoms tagged 0 stayed where the potentials put them, and those tagged 2 moved as one body. The undoped stacks' and crystalline oxides' values were calculated beforehand in the DFT code, with the same PAW files. A threshold shift is the vacuum step of a blank, which is the same stack with a layer of HfO₂, less this stack's. In trials with P alone, no chain of bonds joined the silica to the hafnia in 3 of 16 cells. The shift of such a cell is that of two separate faces with the oxide between them, and not of a bonded gate stack.", "check_against_measurements": "This method missed its check: for six elements, differences between mean shifts were 0.32 V off, where 0.25 was allowed and predicting no change gives 0.44. That supports a large change's direction, and not its size. The other quantities are unchecked. Measured with Al alone, in other stacks: +40 mV for each 10¹⁴/cm² (Suarez-Segovia et al., IEEE Electron Device Letters), and +0.12 V for 0.56 nm of its oxide (Zheng et al., IEEE Transactions on Electron Devices, 2022). No measured shift was compared for P.", "limits": "There is no silicon channel, gate metal or fixed charge, and the layer was put at the interface by hand. The potentials have no explicit long-range electrostatics. PET-MAD's energies favour large dipoles more than r²SCAN's do, so it probably exaggerates differences between layers. The slab's free faces can set its gap. The melt's height is fixed by an assumed volume for each oxide, which the added thickness mostly repeats.", "note": "This is one small glass. Its step scatters from glass to glass by 0.6 to 1.2 V, depending on the layer, so only the mean of many is a prediction. A state's shares are as the DFT code divides it among the atoms, and another division would give other shares.", "zero_of_the_shifts": "The blank only adds HfO₂ to HfO₂, which should shift nothing, yet its vacuum step lies 0.26 ± 0.05 V from that of the stack with no layer, for an unknown cause. So the zero of these shifts is unsure by about that much, and those from the blank were mostly more negative than the measured ones.", "threshold_shift_of_all_cells_V": {"mean": 0.041, "standard_error": 0.094, "cells": 127, "mean_from_the_stack_with_no_layer": 0.302}, "r2SCAN": {"vacuum_step_hafnia_less_silica_eV": -1.988, "slab_gap_eV": 4.033, "highest_filled_state_shares": {"O": 0.95, "Si": 0.02, "Hf": 0.0, "Al": 0.02, "P": 0.0}, "lowest_empty_state_shares": {"O": 0.42, "Si": 0.0, "Hf": 0.57, "Al": 0.0, "P": 0.0}, "threshold_shift_V": 0.092, "largest_force_left_eV_per_angstrom": 0.078, "dopants": {"Al": {"effective_coordination_number": 4.01, "oxygen_bond_angstrom": 1.778, "share_of_its_oxygens_on_Si": 0.43, "share_of_its_oxygens_on_Hf": 0.43}, "P": {"effective_coordination_number": 3.95, "oxygen_bond_angstrom": 1.532, "share_of_its_oxygens_on_Si": 0.12, "share_of_its_oxygens_on_Hf": 0.62}}, "Si_O_Si_bridges": 42, "oxygens_on_one_Si": 12, "O_O_bonds": 0}, "structure_from_the_learned_potentials": {"cell_angstrom": [10.5, 10.5, 29.0], "elements": "O O O O Si Si O Si Si Si Si O O Si O O O O Si O O O Si O O O Si Si O Si Si Si Si O O O O Si O O O Si O Si O O O O Si O O O O O O Si Si O Si O O O O O Si O O O O Si O O Hf O O O O O O O O O O O O O O Hf O Hf O Hf O O Hf O O O O O Hf Hf O Hf O O O O O Hf O Hf Hf Hf O Hf O Hf O Hf O O O O O O Hf Hf Hf O Hf O O O Hf Hf Hf O O O O Hf Hf O O Al O Al O O Al Al O O P O O O O O P Al Al O O O", "tags": "1110011010111111010010010010010001010111011110111000001101001110101001011121111211222112221122121211212122222221122212121212111222121121211211121111111111111111111111", "positions_angstrom": [[2.027, 3.44, 10.895], [2.291, 5.54, 15.91], [1.602, 2.999, 15.596], [1.158, 9.436, 7.422], [10.282, 9.322, 8.228], [7.88, 6.351, 12.172], [4.89, 7.87, 14.073], [3.871, 9.848, 6.736], [2.128, 3.058, 12.468], [7.702, 5.45, 6.688], [3.835, 0.202, 9.586], [4.661, 7.337, 11.358], [1.284, 5.888, 11.053], [0.328, 6.503, 12.173], [1.307, 0.012, 13.028], [0.18, 5.518, 13.487], [6.388, 6.367, 6.488], [2.614, 0.29, 10.616], [8.786, 3.986, 9.081], [4.925, 8.612, 6.566], [10.306, 4.351, 9.489], [4.45, 1.598, 9.058], [5.206, 7.167, 7.249], [9.225, 1.298, 10.875], [5.641, 7.363, 8.814], [8.546, 9.056, 5.648], [4.855, 8.446, 12.567], [4.771, 2.083, 7.544], [7.656, 3.997, 5.953], [1.297, 4.626, 10.065], [1.164, 9.407, 5.81], [3.706, 4.853, 8.144], [9.131, 0.048, 6.051], [4.719, 5.121, 9.482], [3.899, 6.18, 7.209], [7.998, 3.521, 10.425], [9.299, 10.493, 7.681], [9.339, 5.204, 14.318], [6.609, 1.33, 11.116], [7.527, 7.495, 13.216], [9.624, 7.906, 7.768], [9.213, 10.194, 10.721], [3.738, 9.606, 12.61], [7.958, 2.218, 11.402], [5.091, 9.89, 10.16], [0.422, 7.996, 5.402], [9.263, 9.586, 12.232], [6.812, 6.068, 10.975], [5.433, 6.457, 10.174], [3.931, 3.467, 7.312], [6.352, 2.299, 7.412], [4.395, 0.877, 6.501], [0.125, 0.099, 5.344], [2.744, 9.601, 5.551], [0.618, 9.886, 16.503], [2.679, 0.261, 12.263], [9.46, 7.758, 6.132], [0.978, 7.846, 12.686], [7.792, 2.586, 6.758], [8.871, 6.288, 5.912], [8.135, 5.119, 13.23], [7.928, 2.5, 12.96], [9.34, 6.638, 11.494], [8.246, 1.367, 5.769], [6.437, 10.251, 10.896], [8.867, 2.793, 7.97], [2.706, 4.228, 13.484], [2.251, 5.004, 8.843], [7.91, 5.144, 8.293], [2.61, 4.178, 15.106], [3.472, 9.816, 8.324], [10.389, 9.545, 9.82], [1.801, 2.064, 18.474], [0.396, 2.422, 19.848], [1.501, 9.362, 23.653], [7.396, 0.06, 14.202], [9.557, 8.789, 14.569], [8.462, 7.615, 17.797], [8.417, 5.738, 20.006], [6.744, 5.864, 23.655], [6.365, 9.255, 16.374], [0.932, 0.107, 19.036], [1.816, 7.612, 21.836], [9.559, 9.367, 23.603], [9.555, 5.872, 23.61], [6.344, 0.579, 18.125], [3.284, 0.721, 18.033], [5.596, 0.615, 23.224], [4.346, 4.122, 21.643], [8.188, 5.868, 22.134], [5.769, 9.327, 19.861], [7.33, 5.942, 18.41], [4.346, 0.615, 21.638], [7.072, 4.117, 21.84], [9.823, 7.898, 16.373], [7.07, 0.616, 21.839], [0.449, 4.988, 18.539], [4.302, 5.874, 23.601], [3.48, 7.443, 17.888], [9.333, 3.66, 14.928], [5.6, 4.116, 23.227], [4.658, 0.577, 19.532], [7.07, 7.616, 21.842], [4.339, 4.075, 19.523], [1.819, 0.615, 21.836], [9.598, 0.616, 21.649], [9.558, 2.366, 23.604], [6.745, 9.366, 23.656], [1.816, 4.118, 21.83], [2.934, 9.364, 22.12], [4.303, 9.367, 23.593], [2.227, 9.307, 17.909], [4.803, 8.044, 16.041], [0.353, 0.614, 23.23], [9.597, 4.118, 21.65], [5.596, 7.615, 23.228], [9.278, 6.176, 15.602], [0.354, 4.115, 23.231], [6.04, 7.564, 18.138], [0.351, 7.613, 23.234], [5.697, 5.63, 19.605], [1.5, 5.861, 23.654], [0.958, 7.598, 17.511], [1.501, 2.368, 23.647], [5.266, 5.958, 16.176], [3.166, 2.28, 20.044], [7.109, 2.453, 18.18], [2.936, 5.866, 22.122], [8.186, 9.366, 22.132], [4.303, 2.367, 23.592], [9.632, 4.038, 19.558], [6.744, 2.366, 23.651], [5.644, 2.484, 19.587], [3.25, 9.257, 19.814], [8.188, 2.366, 22.13], [4.595, 7.533, 19.585], [2.935, 2.367, 22.118], [8.26, 4.163, 17.982], [8.44, 2.193, 19.76], [9.598, 7.613, 21.65], [3.133, 5.863, 19.904], [2.077, 5.844, 17.882], [7.248, 9.258, 18.448], [4.345, 7.614, 21.64], [7.768, 9.709, 10.145], [7.175, 0.208, 15.844], [2.898, 3.888, 18.105], [0.203, 9.244, 13.271], [8.741, 10.26, 16.819], [3.339, 9.29, 16.242], [9.906, 0.728, 19.848], [0.233, 2.578, 14.578], [3.138, 1.784, 12.642], [10.334, 1.693, 17.372], [5.41, 4.465, 16.017], [6.27, 9.336, 12.25], [7.332, 1.949, 16.12], [0.636, 2.722, 12.941], [6.527, 4.138, 15.064], [4.149, 3.726, 15.561], [10.082, 0.514, 16.443], [7.956, 9.144, 13.438], [7.699, 2.881, 14.609], [8.644, 9.867, 19.73], [9.981, 1.045, 15.019], [5.709, 3.954, 17.484]]}, "structure_after_r2SCAN": {"cell_angstrom": [10.5, 10.5, 29.0], "elements": "O O O O Si Si O Si Si Si Si O O Si O O O O Si O O O Si O O O Si Si O Si Si Si Si O O O O Si O O O Si O Si O O O O Si O O O O O O Si Si O Si O O O O O Si O O O O Si O O Hf O O O O O O O O O O O O O O Hf O Hf O Hf O O Hf O O O O O Hf Hf O Hf O O O O O Hf O Hf Hf Hf O Hf O Hf O Hf O O O O O O Hf Hf Hf O Hf O O O Hf Hf Hf O O O O Hf Hf O O Al O Al O O Al Al O O P O O O O O P Al Al O O O", "tags": "1110011010111111010010010010010001010111011110111000001101001110101001011121111211222112221122121211212122222221122212121212111222121121211211121111111111111111111111", "positions_angstrom": [[2.022, 3.348, 10.841], [2.257, 5.317, 15.868], [1.557, 2.783, 15.514], [1.158, 9.436, 7.422], [10.282, 9.322, 8.228], [7.867, 6.251, 12.152], [4.872, 7.75, 14.01], [3.871, 9.848, 6.736], [2.098, 2.942, 12.409], [7.702, 5.45, 6.688], [3.835, 0.197, 9.577], [4.639, 7.26, 11.318], [1.302, 5.791, 11.094], [0.323, 6.382, 12.202], [1.29, -0.106, 13.0], [0.149, 5.36, 13.485], [6.388, 6.367, 6.488], [2.602, 0.246, 10.599], [8.786, 3.986, 9.081], [4.925, 8.612, 6.566], [10.305, 4.336, 9.493], [4.45, 1.598, 9.058], [5.206, 7.167, 7.249], [9.218, 1.224, 10.836], [5.641, 7.363, 8.814], [8.546, 9.056, 5.648], [4.843, 8.361, 12.517], [4.771, 2.083, 7.544], [7.656, 3.997, 5.953], [1.305, 4.575, 10.053], [1.164, 9.407, 5.81], [3.706, 4.853, 8.144], [9.131, 0.048, 6.051], [4.733, 5.088, 9.459], [3.899, 6.18, 7.209], [8.002, 3.481, 10.416], [9.299, 10.493, 7.681], [9.291, 5.025, 14.276], [6.608, 1.258, 11.063], [7.495, 7.381, 13.203], [9.624, 7.906, 7.768], [9.205, 10.121, 10.706], [3.733, 9.524, 12.583], [7.955, 2.146, 11.347], [5.074, 9.857, 10.144], [0.422, 7.996, 5.402], [9.251, 9.497, 12.212], [6.817, 6.018, 10.937], [5.443, 6.417, 10.139], [3.931, 3.467, 7.312], [6.352, 2.299, 7.412], [4.395, 0.877, 6.501], [0.125, 0.099, 5.344], [2.744, 9.601, 5.551], [0.575, 9.69, 16.444], [2.66, 0.165, 12.238], [9.46, 7.758, 6.132], [0.966, 7.716, 12.751], [7.792, 2.586, 6.758], [8.871, 6.288, 5.912], [8.096, 4.995, 13.184], [7.932, 2.37, 12.912], [9.344, 6.539, 11.513], [8.246, 1.367, 5.769], [6.434, 10.177, 10.859], [8.867, 2.793, 7.97], [2.665, 4.104, 13.435], [2.251, 5.004, 8.843], [7.91, 5.144, 8.293], [2.572, 3.966, 15.047], [3.472, 9.816, 8.324], [10.399, 9.5, 9.825], [1.77, 1.844, 18.404], [0.366, 2.181, 19.781], [1.485, 9.115, 23.567], [7.344, -0.07, 14.158], [9.506, 8.634, 14.523], [8.432, 7.404, 17.74], [8.389, 5.503, 19.924], [6.727, 5.616, 23.57], [6.319, 9.045, 16.299], [0.904, -0.128, 18.974], [1.799, 7.364, 21.751], [9.542, 9.119, 23.518], [9.539, 5.624, 23.525], [6.295, 0.36, 18.038], [3.24, 0.493, 17.952], [5.58, 0.367, 23.139], [4.329, 3.874, 21.557], [8.171, 5.62, 22.048], [5.727, 9.097, 19.77], [7.314, 5.717, 18.321], [4.329, 0.367, 21.552], [7.055, 3.869, 21.754], [9.773, 7.714, 16.311], [7.054, 0.368, 21.754], [0.421, 4.738, 18.479], [4.285, 5.627, 23.516], [3.439, 7.214, 17.819], [9.292, 3.476, 14.873], [5.583, 3.868, 23.142], [4.617, 0.347, 19.439], [7.053, 7.368, 21.757], [4.31, 3.848, 19.441], [1.802, 0.367, 21.75], [9.582, 0.368, 21.564], [9.541, 2.118, 23.519], [6.728, 9.118, 23.57], [1.8, 3.87, 21.745], [2.917, 9.116, 22.034], [4.286, 9.119, 23.507], [2.179, 9.07, 17.835], [4.762, 7.83, 15.968], [0.337, 0.366, 23.145], [9.581, 3.87, 21.565], [5.579, 7.368, 23.143], [9.206, 5.982, 15.576], [0.337, 3.867, 23.146], [6.007, 7.331, 18.049], [0.335, 7.365, 23.149], [5.671, 5.396, 19.51], [1.484, 5.613, 23.568], [0.905, 7.37, 17.44], [1.484, 2.12, 23.562], [5.176, 5.734, 16.056], [3.138, 2.039, 19.961], [7.067, 2.237, 18.111], [2.92, 5.618, 22.037], [8.169, 9.118, 22.046], [4.287, 2.119, 23.506], [9.594, 3.795, 19.475], [6.728, 2.118, 23.566], [5.604, 2.258, 19.501], [3.214, 9.021, 19.74], [8.172, 2.118, 22.045], [4.567, 7.296, 19.497], [2.918, 2.12, 22.032], [8.225, 3.932, 17.913], [8.407, 1.95, 19.683], [9.582, 7.365, 21.564], [3.101, 5.626, 19.826], [2.033, 5.622, 17.824], [7.21, 9.035, 18.369], [4.329, 7.366, 21.554], [7.768, 9.629, 10.121], [7.104, 0.019, 15.8], [2.868, 3.662, 18.034], [0.178, 9.132, 13.256], [8.688, 10.053, 16.746], [3.299, 9.065, 16.18], [9.884, 0.492, 19.762], [0.182, 2.386, 14.491], [3.115, 1.683, 12.636], [10.275, 1.476, 17.324], [5.357, 4.244, 15.924], [6.265, 9.237, 12.2], [7.297, 1.757, 16.072], [0.601, 2.596, 12.863], [6.478, 3.922, 14.974], [4.104, 3.477, 15.49], [10.033, 0.312, 16.379], [7.926, 9.03, 13.383], [7.666, 2.672, 14.56], [8.612, 9.64, 19.646], [9.944, 0.854, 14.959], [5.681, 3.753, 17.39]]}, "run_times": ["melt and quench of 2 cells with the learned potential PET-MAD, 64 runs (166 atoms): 2,057 to 5,194 s each on 4 vCPUs (AMD EPYC, Intel Xeon).", "r²SCAN relaxation, 127 runs (166 atoms): 99 to 726 s each on 16 vCPUs (AMD EPYC, Intel Xeon).", "HSE06 single point, 4 runs (166 atoms): 439 to 823 s each on 16 vCPUs (AMD EPYC, Intel Xeon)."]}